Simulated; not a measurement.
{"layers_of": "NH", "formula": "HN", "series": "Only the coverage changes.", "face": "Ir(211)", "about": "Part of a network of reactions for the thermal atomic layer deposition of Ir on itself. The slab was cut from the crystal at rev-vdW-DF2's lattice (a = 3.859 Å), and is 8.5 Å thick, with its lowest 50% of atoms held. It has (111) terraces three atoms wide, between (100) steps. In rev-vdW-DF2's tests of this slab with Cl, CO and an adatom, a finer k-mesh than the energies' moved an energy of adsorption by up to 0.008 eV (0.4%), a wider cell (where the site was the same) by 0.009 eV (0.5%), and more held layers by 0.02 eV (1.2%), where the percentages are of those energies' mean size.", "method": "Plane-wave PAW DFT in our DFT code. rev-vdW-DF2 made the structures and vibrations, from starts that learned potentials proposed, and r²SCAN+rVV10, optB88-vdW and RPBE are single points on those structures. optB88-vdW is close kin to rev-vdW-DF2, so their agreement shows little. RPBE has no dispersion, so it binds large fragments too weakly, to the slab and to each other. A star marks what is adsorbed. Energies are electronic, with no zero-point energy unless they say so. PET-MAD ran with D3 dispersion. The slab is Ir72, with its lowest 36 atoms held, in a cell of 1.09 nm² by 25 Å, with a dipole correction. Its k-mesh is 2×2 shifted for structures and 3×3 shifted for energies, which are extrapolated from a Gaussian smearing of 0.2 eV. Each energy had a search for lower electronic states. rev-vdW-DF2's also tested for a magnet, and the other methods have spin only where it found one. Each layer is the lowest that was found with every copy whole and touching the slab, and with no atom of the slab over about 1.8 Å from its site. It has to repeat with the cell, so an order that doesn't fit is missed. Copies may not come within bonding distance, of about 1.25 single bonds, except by metal, Si or B atoms, or as bare P. Nothing here tests a layer against breaking up, or against a compound of the film.", "known_errors": ["Against 9 binding energies of H, O and small molecules on Ru, Rh and Ir, derived from measurements, the mean absolute error was 0.33 eV (29% of the mean size) in rev-vdW-DF2, 0.49 (43%) in r²SCAN+rVV10, 0.33 (29%) in optB88-vdW and 0.29 (25%) in RPBE. In rev-vdW-DF2, all of them were too strong. RPBE's error is mostly that of NH₃ and two alkanes, which it binds too weakly or not at all. In rev-vdW-DF2, 7 differences between them of over 0.2 eV (0.61 on average) were 25% off, and 100% had the right sign. So rev-vdW-DF2 missed our pass mark (0.2 eV and 25%, with differences under 50% off and 85% right in sign). Trends between faces are barely tested. No measured case had a halogen, a precursor or a large ligand, or was on Mo or a compound.", "Against the 7 densest layers seen in vacuum on Ru and Rh, the mean absolute error was 0.10 of a layer (17% of the mean size) in rev-vdW-DF2, 0.14 (23%) in r²SCAN+rVV10, 0.10 (17%) in optB88-vdW and 0.08 (14%) in RPBE. Ours end where one more molecule binds by under 30 kT, partly at assumed temperatures, and Cl's and Br's were 56% and 31% too dense in rev-vdW-DF2, though slow sticking may limit the measured ones. Against 2 measured falls of binding with coverage on Ru, the mean absolute error was 0.18 eV (41% of the mean size) in rev-vdW-DF2, 0.15 (34%) in r²SCAN+rVV10, 0.18 (40%) in optB88-vdW and 0.07 (16%) in RPBE. So rev-vdW-DF2 met our pass mark (20% in the layers, and 0.2 eV and 50% in the falls). No measured case was of a large ligand, or on Mo or a compound.", "For 42 random fragments and faces, a search twice as long from another seed differed by 0.010 eV a copy on average over 216 counts (4% of their mean change with coverage), and 0.24 at worst, where no atom of the slab had moved by over 0.8 Å. Where one had, it was 0.037 eV a copy on average over 69 counts (11% of their mean change with coverage), and 0.23 at worst.", "In 54 random cases with no spin in the narrower cells, VASP's r²SCAN+rVV10 gave the changes in a copy's mean energy with coverage within 0.011 eV of this program's on average (2.4% of their mean size), and 0.05 eV at worst."], "search": "At each count the learned potential PET-MAD began 64 to 96 relaxations, of ordered and random arrangements and of changes to the lowest. Another learned potential also ranked the lowest, with short anneals. DFT relaxed up to 4 of each count, and a lower one may exist.", "reaction": "NH3(g) → NH* + H2(g)", "how_to_read": "A further copy's energy is the mean for those added since the row before. Structures have z from the clean slab's highest atom. Distances between copies leave out H. Only the last listed copy vibrates, with everything else still, and it needn't be a typical one.", "clean_face_in_rev-vdW-DF2": {"sides_Å": [[10.57, 0.0], [-2.11, 10.35]], "repeats_of_its_smallest_cell": 6, "work_function_eV": 5.53, "highest_atoms_Å": "Ir 5.99 0.87 -2.24; Ir 5.99 9.50 -2.24; Ir 3.88 2.59 -2.25; Ir 8.11 7.77 -2.24; Ir -0.35 6.05 -2.25; Ir 1.77 4.32 -2.24; Ir 0.00 8.63 -1.35; Ir 2.11 6.90 -1.35; Ir 0.00 0.00 -1.35; Ir 4.23 5.18 -1.35; Ir 6.34 3.45 -1.35; Ir 8.45 1.72 -1.35; Ir 2.45 9.48 -0.72; Ir 4.57 7.75 -0.72; Ir 2.45 0.85 -0.72; Ir 6.68 6.03 -0.72; Ir 8.79 4.30 -0.72; Ir 0.34 2.57 -0.72; Ir 4.87 1.65 0.00; Ir 6.98 -0.08 0.00; Ir 2.76 3.38 0.00; Ir 6.98 8.55 0.00; Ir -1.47 6.83 0.00; Ir 0.64 5.10 0.00"}, "layers": [{"copies": 1, "per_nm²": 0.9, "each_further_copy_eV": {"rev-vdW-DF2": -0.43, "r²SCAN+rVV10": -0.45, "optB88-vdW": -0.43, "RPBE": -0.05, "range": "0.40 eV, 118% of their mean size (0.02 eV without RPBE)", "signs": "agree"}, "in_rev-vdW-DF2": {"copies_by_their_bonds": {"N to 2 Ir": 1}, "bonds_to_the_slab_Å": {"N–Ir": "1.91"}, "mean_bader_charge_e": -0.5, "work_function_eV": 5.17, "largest_move_of_a_slab_atom_Å": 0.12, "the_last_copy's_wavenumbers_cm-1": "122 367 489 628 808 3370", "structure_Å": "N 1.86 4.44 1.39; H 1.92 4.51 2.41"}}, {"copies": 4, "per_nm²": 3.7, "each_further_copy_eV": {"rev-vdW-DF2": -0.11, "r²SCAN+rVV10": -0.12, "optB88-vdW": -0.11, "RPBE": 0.33, "range": "0.45 eV, 269% of their mean size (0.01 eV without RPBE)", "signs": "differ, but only by RPBE's"}, "mean_of_all_copies_eV": {"rev-vdW-DF2": -0.19, "r²SCAN+rVV10": -0.2, "optB88-vdW": -0.19, "RPBE": 0.24}, "in_rev-vdW-DF2": {"copies_by_their_bonds": {"N to 2 Ir": 3, "N to 3 Ir": 1}, "bonds_to_the_slab_Å": {"N–Ir": "1.91 to 2.03"}, "to_the_nearest_other_copy_Å": "3.72 to 5.28", "mean_bader_charge_e": -0.52, "work_function_eV": 4.4, "largest_move_of_a_slab_atom_Å": 0.21, "the_last_copy_is_bonded": "N to 2 Ir", "the_last_copy's_wavenumbers_cm-1": "113 396 487 610 819 3345", "structure_Å": "N 4.98 6.06 0.33; H 4.76 5.79 1.29; N 3.94 2.67 1.42; H 3.83 2.50 2.43; N -0.19 6.23 1.38; H -0.09 6.35 2.40; N 6.26 9.85 1.34; H 6.69 10.41 2.09"}}, {"copies": 6, "per_nm²": 5.5, "each_further_copy_eV": {"rev-vdW-DF2": 0.39, "r²SCAN+rVV10": 0.39, "optB88-vdW": 0.42, "RPBE": 0.91, "range": "0.52 eV, 99% of their mean size (0.03 eV without RPBE)", "signs": "agree"}, "mean_of_all_copies_eV": {"rev-vdW-DF2": 0.01, "r²SCAN+rVV10": 0.0, "optB88-vdW": 0.01, "RPBE": 0.46}, "in_rev-vdW-DF2": {"copies_by_their_bonds": {"N to 2 Ir": 3, "N to 3 Ir": 3}, "bonds_to_the_slab_Å": {"N–Ir": "1.90 to 2.06"}, "to_the_nearest_other_copy_Å": "3.12 to 4.17", "mean_bader_charge_e": -0.54, "work_function_eV": 3.95, "largest_move_of_a_slab_atom_Å": 0.22, "the_last_copy_is_bonded": "N to 3 Ir", "the_last_copy's_wavenumbers_cm-1": "368 424 571 762 806 3323", "structure_Å": "N -0.04 6.42 1.34; H 0.42 6.95 2.08; N 6.15 9.57 1.46; H 5.95 9.34 2.44; N 3.92 2.78 1.47; H 3.69 2.54 2.45; N 7.05 4.35 0.32; H 6.81 4.09 1.28; N 0.67 0.92 0.34; H 0.42 0.64 1.29; N 3.13 10.29 1.12; H 2.93 10.01 2.08"}}, {"copies": 8, "per_nm²": 7.3, "each_further_copy_eV": {"rev-vdW-DF2": 0.64, "r²SCAN+rVV10": 0.64, "optB88-vdW": 0.65, "RPBE": 1.13, "range": "0.49 eV, 64% of their mean size (0.01 eV without RPBE)", "signs": "agree"}, "mean_of_all_copies_eV": {"rev-vdW-DF2": 0.16, "r²SCAN+rVV10": 0.16, "optB88-vdW": 0.17, "RPBE": 0.63}, "in_rev-vdW-DF2": {"copies_by_their_bonds": {"N to 3 Ir": 4, "N to 2 Ir": 4}, "bonds_to_the_slab_Å": {"N–Ir": "1.89 to 2.07"}, "to_the_nearest_other_copy_Å": "2.85 to 3.52", "mean_bader_charge_e": -0.55, "work_function_eV": 3.69, "largest_move_of_a_slab_atom_Å": 0.33, "the_last_copy_is_bonded": "N to 2 Ir", "the_last_copy's_wavenumbers_cm-1": "158 415 489 630 872 3336", "structure_Å": "N 2.79 7.82 0.35; H 2.54 7.54 1.30; N 7.06 4.26 0.30; H 6.80 3.97 1.25; N 4.03 2.94 1.41; H 4.05 2.96 2.44; N 0.70 0.91 0.30; H 0.40 0.63 1.24; N 6.41 9.92 1.47; H 6.16 9.66 2.44; N 5.96 0.81 1.67; H 6.39 1.40 2.41; N 7.44 6.97 1.15; H 7.23 6.71 2.12; N -0.12 6.20 1.46; H -0.29 6.01 2.46"}}, {"copies": 10, "per_nm²": 9.1, "each_further_copy_eV": {"rev-vdW-DF2": 0.78, "r²SCAN+rVV10": 0.77, "optB88-vdW": 0.79, "RPBE": 1.31, "range": "0.54 eV, 59% of their mean size (0.02 eV without RPBE)", "signs": "agree"}, "mean_of_all_copies_eV": {"rev-vdW-DF2": 0.29, "r²SCAN+rVV10": 0.28, "optB88-vdW": 0.3, "RPBE": 0.76}, "in_rev-vdW-DF2": {"copies_by_their_bonds": {"N to 3 Ir": 5, "N to 2 Ir": 5}, "bonds_to_the_slab_Å": {"N–Ir": "1.95 to 2.06"}, "to_the_nearest_other_copy_Å": "2.78 to 2.87", "mean_bader_charge_e": -0.55, "work_function_eV": 3.67, "largest_move_of_a_slab_atom_Å": 0.33, "the_last_copy_is_bonded": "N to 2 Ir", "the_last_copy's_wavenumbers_cm-1": "170 462 522 725 923 3243", "structure_Å": "N 6.95 4.41 0.30; H 6.65 4.12 1.24; N 2.82 7.70 0.27; H 2.45 7.42 1.20; N 0.75 0.83 0.32; H 0.46 0.57 1.27; N 8.12 7.74 1.64; H 8.52 8.29 2.42; N 0.17 6.64 1.43; H -0.07 6.37 2.40; N 9.16 2.57 0.27; H 8.94 2.22 1.21; N 6.31 9.96 1.47; H 6.06 9.65 2.42; N 4.27 3.00 1.45; H 4.07 2.79 2.44; N 3.16 10.37 1.17; H 2.92 10.10 2.13; N 1.72 4.27 1.69; H 2.18 4.87 2.39"}}, {"copies": 12, "per_nm²": 11.0, "each_further_copy_eV": {"rev-vdW-DF2": 0.85, "r²SCAN+rVV10": 0.83, "optB88-vdW": 0.86, "RPBE": 1.44, "range": "0.61 eV, 61% of their mean size (0.03 eV without RPBE)", "signs": "agree"}, "mean_of_all_copies_eV": {"rev-vdW-DF2": 0.38, "r²SCAN+rVV10": 0.37, "optB88-vdW": 0.39, "RPBE": 0.88}, "in_rev-vdW-DF2": {"copies_by_their_bonds": {"N to 3 Ir": 6, "N to 2 Ir": 6}, "bonds_to_the_slab_Å": {"N–Ir": "1.90 to 2.06"}, "to_the_nearest_other_copy_Å": "2.73 to 2.94", "mean_bader_charge_e": -0.54, "work_function_eV": 3.64, "largest_move_of_a_slab_atom_Å": 0.41, "the_last_copy_is_bonded": "N to 2 Ir", "the_last_copy's_wavenumbers_cm-1": "169 358 560 643 940 3306", "structure_Å": "N 0.74 9.38 0.29; H 0.58 8.92 1.20; N 7.93 5.38 0.84; H 7.65 5.07 1.78; N 9.12 2.54 0.27; H 8.98 2.11 1.20; N 4.92 5.92 0.30; H 4.75 5.40 1.19; N 0.72 0.88 0.25; H 0.35 0.62 1.18; N 4.36 3.43 1.47; H 4.09 3.03 2.39; N 6.55 10.23 1.46; H 6.28 9.84 2.38; N 6.24 1.34 1.49; H 6.72 1.85 2.23; N 1.70 4.28 1.67; H 2.20 4.82 2.39; N 3.72 8.85 0.85; H 3.40 8.56 1.78; N 0.25 6.70 1.46; H 0.00 6.33 2.39; N 8.35 8.14 1.48; H 8.84 8.72 2.18"}}, {"copies": 14, "per_nm²": 12.8, "each_further_copy_eV": {"rev-vdW-DF2": 1.39, "r²SCAN+rVV10": 1.32, "optB88-vdW": 1.46, "RPBE": 2.06, "range": "0.74 eV, 48% of their mean size (0.14 eV without RPBE)", "signs": "agree"}, "mean_of_all_copies_eV": {"rev-vdW-DF2": 0.53, "r²SCAN+rVV10": 0.51, "optB88-vdW": 0.54, "RPBE": 1.05}, "in_rev-vdW-DF2": {"copies_by_their_bonds": {"N to 3 Ir": 8, "N to 2 Ir": 6}, "bonds_to_the_slab_Å": {"N–Ir": "1.96 to 2.03"}, "to_the_nearest_other_copy_Å": "2.47 to 2.84", "mean_bader_charge_e": -0.54, "work_function_eV": 3.66, "largest_move_of_a_slab_atom_Å": 0.33, "the_last_copy_is_bonded": "N to 2 Ir", "the_last_copy's_wavenumbers_cm-1": "210 498 530 806 923 3233", "structure_Å": "N 2.20 4.85 1.50; H 1.93 4.52 2.44; N 1.67 1.90 0.84; H 1.48 1.57 1.79; N 3.42 6.35 -0.04; H 3.12 5.98 0.93; N 5.97 7.12 0.90; H 5.70 6.79 1.84; N 0.61 9.47 0.29; H 0.14 9.22 1.19; N 3.67 9.00 0.90; H 3.40 8.66 1.84; N -0.58 3.75 0.84; H -0.87 3.49 1.79; N 6.38 9.97 1.55; H 6.06 9.58 2.44; N -0.27 6.26 1.71; H 0.33 6.96 2.19; N 9.72 1.12 -0.04; H 9.45 0.78 0.95; N 8.79 8.47 1.45; H 8.55 8.09 2.39; N 4.08 2.71 1.71; H 4.64 3.44 2.19; N 7.04 4.22 0.29; H 6.89 3.71 1.19; N 6.54 1.67 1.45; H 6.22 1.37 2.39"}}, {"copies": 16, "per_nm²": 14.6, "each_further_copy_eV": {"rev-vdW-DF2": 1.66, "r²SCAN+rVV10": 1.61, "optB88-vdW": 1.72, "RPBE": 2.42, "range": "0.81 eV, 44% of their mean size (0.11 eV without RPBE)", "signs": "agree"}, "mean_of_all_copies_eV": {"rev-vdW-DF2": 0.67, "r²SCAN+rVV10": 0.64, "optB88-vdW": 0.69, "RPBE": 1.22}, "in_rev-vdW-DF2": {"copies_by_their_bonds": {"N to 3 Ir": 10, "N to 2 Ir": 6}, "bonds_to_the_slab_Å": {"N–Ir": "1.96 to 2.02"}, "to_the_nearest_other_copy_Å": "2.49 to 2.78", "mean_bader_charge_e": -0.54, "work_function_eV": 3.51, "largest_move_of_a_slab_atom_Å": 0.48, "the_last_copy_is_bonded": "N to 2 Ir", "the_last_copy's_wavenumbers_cm-1": "234 513 558 732 887 3256", "structure_Å": "N 7.69 2.88 -0.05; H 7.38 2.58 0.94; N 8.08 5.57 0.93; H 7.79 5.22 1.85; N 6.01 7.35 0.90; H 5.73 7.08 1.85; N 6.43 1.47 1.58; H 6.17 1.06 2.49; N 2.20 4.76 1.58; H 1.90 4.38 2.49; N 3.81 9.02 0.90; H 3.59 8.68 1.85; N -0.42 3.63 0.88; H -0.72 3.32 1.81; N 3.63 0.31 0.87; H 3.32 -0.05 1.78; N 8.75 8.61 1.53; H 8.44 8.29 2.47; N 1.25 8.09 -0.03; H 1.04 7.75 0.96; N 8.48 -0.37 1.76; H 9.08 0.45 1.95; N 0.13 6.56 1.62; H -0.23 6.16 2.50; N 0.68 0.73 0.30; H 0.58 0.22 1.21; N 5.56 4.65 -0.02; H 5.25 4.32 0.94; N 3.45 6.38 -0.02; H 3.19 6.01 0.94; N 4.22 3.09 1.58; H 3.89 2.70 2.48"}}, {"copies": 18, "per_nm²": 16.4, "each_further_copy_eV": {"rev-vdW-DF2": 1.71, "r²SCAN+rVV10": 1.63, "optB88-vdW": 1.78, "RPBE": 2.45, "range": "0.82 eV, 43% of their mean size (0.15 eV without RPBE)", "signs": "agree"}, "mean_of_all_copies_eV": {"rev-vdW-DF2": 0.78, "r²SCAN+rVV10": 0.75, "optB88-vdW": 0.81, "RPBE": 1.35}, "in_rev-vdW-DF2": {"copies_by_their_bonds": {"N to 3 Ir": 12, "N to 2 Ir": 6}, "bonds_to_the_slab_Å": {"N–Ir": "1.96 to 2.01"}, "to_the_nearest_other_copy_Å": "2.52 to 2.73", "mean_bader_charge_e": -0.55, "work_function_eV": 3.16, "largest_move_of_a_slab_atom_Å": 0.43, "the_last_copy_is_bonded": "N to 2 Ir", "the_last_copy's_wavenumbers_cm-1": "285 534 560 827 918 3222", "structure_Å": "N 1.69 2.07 0.92; H 1.38 1.69 1.82; N 3.80 0.34 0.92; H 3.49 -0.04 1.82; N 7.67 2.92 -0.05; H 7.41 2.61 0.95; N 3.44 6.37 -0.05; H 3.19 6.06 0.95; N 5.92 7.24 0.92; H 5.61 6.86 1.82; N 8.03 5.52 0.92; H 7.72 5.14 1.82; N -0.43 3.79 0.92; H -0.74 3.41 1.82; N 3.80 8.97 0.92; H 3.49 8.59 1.82; N -0.79 9.82 -0.05; H -1.04 9.51 0.95; N 0.16 6.66 1.67; H -0.17 6.27 2.57; N 6.50 10.12 1.67; H 6.17 9.72 2.57; N 9.78 1.19 -0.05; H 9.53 0.88 0.95; N 1.33 8.10 -0.05; H 1.07 7.79 0.95; N 8.61 8.39 1.67; H 8.29 7.99 2.57; N 5.55 4.65 -0.05; H 5.30 4.33 0.95; N 2.27 4.94 1.67; H 1.95 4.54 2.57; N 4.38 3.21 1.67; H 4.06 2.82 2.57; N 6.50 1.49 1.67; H 6.17 1.09 2.57"}}], "denser_layers": "With 19 copies PET-MAD's relaxations left no such layer: two copies came within bonding distance (25 starts); one of the slab's atoms left its site (7 starts). DFT didn't try that count. So the last row is where the search ended, and a real layer may saturate before or after it.", "lower_structures": ["In rev-vdW-DF2, with 14 in the cell, a start in which two copies came within bonding distance ended 0.77 eV a cell lower, so that layer is at best metastable."], "whether_the_methods_agree_on_further_copies": {"margin_eV": 0.05, "on_each_member's_sign": {"agree": 7, "disagree": 1, "too_close_to_tell": 1}, "on_each_pair's_order": {"agree": 35, "disagree": 0, "too_close_to_tell": 1}}, "run_times": ["a search for a fragment's layers with the learned potential PET-MAD (120 atoms): 3,368 s on 16 vCPUs (AMD EPYC).", "anneals by molecular dynamics, and relaxations with a learned potential, and not DFT, 9 runs (74 to 108 atoms): 72 to 114 s each on one shared H100.", "relaxations with a learned potential, and not DFT, 9 runs (74 to 108 atoms): 1 to 2 s each on one shared H100.", "rev-vdW-DF2 relaxation of a slab in our DFT code, 36 runs (72 to 108 atoms): 37 to 227 s each on 16 vCPUs (AMD EPYC, Intel Xeon).", "rev-vdW-DF2 single point on a slab in our DFT code, with a search for lower electronic states, 11 runs (72 to 108 atoms): 23 to 1,005 s each on 16 vCPUs (AMD EPYC, Intel Xeon).", "r²SCAN+rVV10 single point on a slab in our DFT code, with a search for lower electronic states, 10 runs (72 to 108 atoms): 120 to 493 s each on 16 vCPUs (AMD EPYC, Intel Xeon).", "optB88-vdW single point on a slab in our DFT code, with a search for lower electronic states, 10 runs (72 to 108 atoms): 48 to 91 s each on 16 vCPUs (AMD EPYC).", "RPBE single point on a slab in our DFT code, with a search for lower electronic states, 10 runs (72 to 108 atoms): 33 to 86 s each on 16 vCPUs (AMD EPYC, Intel Xeon).", "rev-vdW-DF2 force constants of an adsorbate by finite differences in our DFT code, 9 runs (74 to 108 atoms): 202 to 313 s each on 16 vCPUs (AMD EPYC)."]}